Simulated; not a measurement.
{"formula": "TiPd5Au6", "space_group": "Cmmm", "property": "electric field gradients and quadrupole couplings", "method": {"name": "r²SCAN", "program": "our DFT code", "known_error": "These runs use's own PAW data, which differ from the ground state's."}, "notes": ["The gradients are for atoms at rest. Vzz is the tensor's principal value of largest size. A coupling is the size of eQVzz/h, for the isotope's tabulated quadrupole moment Q (Stone, IAEA, INDC(NDS)-0833, 2021). A site's number counts its element's sites in the structure's order.", "Spin–orbit coupling is left out, which can move the gradients at and beside Au. In our tests it moved some heavy elements' by next to nothing, and Bi's in Bi₂Se₃ by over half."], "caution": "Some of these results are doubtful; see the notes after them.", "values": {"sites": {"Ti": {"Vzz_1e21_V_per_m2": -0.72, "asymmetry": 0.94, "isotope": "49Ti", "quadrupole_coupling_size_MHz": 4.31, "highest_NQR_line_MHz": 0.835}, "Pd1": {"Vzz_1e21_V_per_m2": null}, "Pd2": {"Vzz_1e21_V_per_m2": -7.49, "asymmetry": 0.25, "isotope": "105Pd", "quadrupole_coupling_size_MHz": 119, "highest_NQR_line_MHz": 35.4}, "Pd3": {"Vzz_1e21_V_per_m2": null}, "Au1": {"Vzz_1e21_V_per_m2": 6.67, "asymmetry": 0.96, "Vzz_axis": "along a", "isotope": "197Au", "quadrupole_coupling_size_MHz": 88.3, "highest_NQR_line_MHz": 50.5}, "Au2": {"Vzz_1e21_V_per_m2": 5.8, "asymmetry": 0.08, "Vzz_axis": "at 67° to its shortest bond (to Pd)", "isotope": "197Au", "quadrupole_coupling_size_MHz": 76.8, "highest_NQR_line_MHz": 38.4}}}, "structure": {"cell": {"a": 3.957, "b": 12.115, "c": 8.072}, "sites": [["Ti", "2a", 0, 0, 0], ["Pd", "2d", 0, 0, 0.5], ["Pd", "4i", 0, 0.3434, 0], ["Pd", "4j", 0, 0.3337, 0.5], ["Au", "4l", 0, 0.5, 0.2504], ["Au", "8n", 0, 0.1667, 0.2484]], "relaxed_in": "r²SCAN", "starting_structure": "a calculated one from the Alexandria database"}, "ground_state": {"method": "r²SCAN", "program": "our DFT code", "energy_above_hull_meV_per_atom": 48, "magnetic_order": "none"}, "notes_on_the_results": {"notes": ["In 10²¹ V/m², Vzz comes out as +0.08 (asymmetry 0.43) at Pd1 and +0.2 (asymmetry 0.53) at Pd3. That isn't given as a value, since it changes much with the k-points.", "By Löwdin's projections in our DFT code, Au1's d orbitals hold 9.66 electrons, and dxy + dx²−y² − (dxz + dyz)/2 − dz² is +0.02, with z along the axis of Vzz; Au2's d orbitals hold 9.69 electrons, and dxy + dx²−y² − (dxz + dyz)/2 − dz² is +0.04, with z along the axis of Vzz. These counts move charge from anions to cations, so they compare only between sites with like neighbours, and to about 0.03 electron. A positive imbalance makes Vzz more positive, but uneven p orbitals, which aren't counted, often outweigh it.", "The gradient at Pd2 is what is left of large parts that cancel. In our repeats of gradients over 0.3 × 10²¹ V/m² that passed our other checks, our DFT code's and VASP's sizes differed by over a quarter at 3 of 36 sites of Pd.", "The gradient at Au1 and Au2 is less sure than the known error says. Those of linear gold(I) were 11 to 38% too small, and those of square-planar gold(III) up to 1.9 mm/s off, most of all where the measured one is near zero.", "At Ti and Pd2, a coarser mesh of k-points may change the gradient by up to a quarter, or by 0.04 × 10²¹ V/m² where it is small.", "Where the asymmetry is near 1, Vzz's sign and axis say little."]}, "run_times": {"this_property": ["Our DFT code, r²SCAN single point with electric field gradients (12 atoms, 960 k-points): 2.6 min on 4 vCPUs (Intel Xeon).", "Our DFT code, r²SCAN single point with electric field gradients on a coarser k-mesh as a check (12 atoms, 432 k-points): 34 s on 4 vCPUs (Intel Xeon).", "Our DFT code, r²SCAN single point (12 atoms, 432 k-points): 85 s on 4 vCPUs (Intel Xeon).", "Together these used 18 vCPU-minutes."]}}